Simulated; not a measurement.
{"formula": "TiIr4Zn2Ge", "space_group": "P4/mmm", "property": "orbital make-up of the electronic states", "method": {"name": "r²SCAN, with Löwdin's projections of the states", "program": "our DFT code", "known_error": "In our tests on 61 crystals, our DFT code and VASP agreed within 0.05 eV on a centre and 1 point on a share nine times in ten, but another choice of orbitals often changes a share by 10 to 60% of itself, and typically moves a centre by 0.1 eV, or by 0.3 for an early metal's d and 0.7 for a metal's p."}, "notes": ["Our DFT code projects the states on free atoms' orbitals, made orthogonal by Löwdin's method, and our own script averages over energy, so counts and shares are approximate.", "A shell's centre is the mean energy of the middle 80% of its filled states, over all its element's atoms, and its marks are the means around their 10% and 90% points. Its count includes its share of the bonds, so a formally empty shell has one too.", "In our tests against measurement (in arXiv:1505.05245 and arXiv:2007.11150), r²SCAN put the d states of Zn and Cd 1.6 to 3.2 eV too high.", "Energies are from the Fermi level, and states are counted down to −12 eV, or −17 for Ti 3d, Zn 3d, Ge 4s and Ge 4p. A shell may have gaps between its marks, so its centre is a mean and needn't be a level. Weight in a distant band can pull a mark far out, and the centre too.", "Densities of states are of both spins, and are converged to about 5%, except beside narrow peaks and in dips. Those at the Fermi level are averaged over about 0.1 eV, so beside a steep edge they take in its tail.", "The rest of the states lies in shells that aren't named, such as most elements' outer s, or in no orbital, as between the atoms. Most metals' empty p shells aren't projected on, so their neighbours' counts and shares take in part of that weight.", "These states are calculated without spin–orbit coupling, which would split Ir 5d."], "structure": {"cell": {"a": 4.233, "c": 6.192}, "sites": [["Ti", "1a", 0, 0, 0], ["Ir", "4i", 0, 0.5, 0.2571], ["Zn", "1b", 0, 0, 0.5], ["Zn", "1c", 0.5, 0.5, 0], ["Ge", "1d", 0.5, 0.5, 0.5]], "relaxed_in": "r²SCAN", "starting_structure": "a calculated one from the Open Quantum Materials Database"}, "values": {"filled_shells": {"Ti 3d": {"electrons_per_atom": 2.9, "centre_eV": -3.48, "lower_mark_eV": -6.2, "upper_mark_eV": -1.2}, "Ir 5d": {"electrons_per_atom": 8.2, "centre_eV": -3.67, "lower_mark_eV": -6.5, "upper_mark_eV": -1.7}, "Zn 3d": {"electrons_per_atom": 10.0, "centre_eV": -7.91, "lower_mark_eV": -8.3, "upper_mark_eV": -6.6}, "Ge 4s": {"electrons_per_atom": 1.4, "centre_eV": -10.88, "lower_mark_eV": -12.4, "upper_mark_eV": -5.4}, "Ge 4p": {"electrons_per_atom": 3.0, "centre_eV": -5.87, "lower_mark_eV": -8.8, "upper_mark_eV": -2.4}}, "states_at_the_fermi_level_per_eV_per_atom": 0.26, "mean_states_per_eV_per_atom_in_ranges_from_the_fermi_level": {"−1.5 to 0 eV": 0.24, "−0.3 to 0 eV": 0.18, "0 to 0.3 eV": 0.29, "0 to 1.5 eV": 0.76}, "shares_at_the_fermi_level_percent": {"Ir 5d": 67, "Ti 3d": 11, "Ge 4p": 4, "Ge 4s": 4, "the rest": 14}, "states_at_the_fermi_level_per_eV_per_atom_of_its_element": {"Ti 3d": 0.23, "Ir 5d": 0.35, "Zn 3d": 0.004, "Ge 4s": 0.083, "Ge 4p": 0.083}}, "ground_state": {"method": "r²SCAN", "program": "our DFT code", "energy_above_hull_meV_per_atom": 35, "magnetic_order": "none"}, "notes_on_the_results": {"notes": ["Within 1.5 eV of the Fermi level the density of states, per eV and atom and averaged over about 0.1 eV, is highest (1.10) at +1.40 eV. Within 1.5 eV of the Fermi level it is lowest (0.13) at −0.30 eV."]}, "run_times": {"this_property": ["Our DFT code, r²SCAN single point with density of states (8 atoms, 486 k-points, 2,816-point k-mesh for the density of states): 15 s on 16 vCPUs (AMD EPYC)."]}}